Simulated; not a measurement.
{"formula": "CaWO4", "space_group": "I4_1/a", "property": "an insulator's optical gap, which is its quasiparticle gap less the exciton's binding", "method": {"name": "G₀W₀ with the Bethe–Salpeter equation, starting from the crystal as relaxed in r²SCAN", "program": "dft", "as_run": ["Optical gap by G₀W₀ and the Bethe–Salpeter equation, in the DFT code, from r²SCAN's states on its structure from r²SCAN. Spin–orbit coupling, phonons and the ions' screening are left out."], "by_quantity": ["optical gap: G₀W₀ and the Bethe–Salpeter equation, for the lowest exciton, which may be dark or indirect"], "in_general": "The lowest singlet exciton's binding energy is taken off G₀W₀'s gap from r²SCAN, which copper can make 1 eV too low. Spin–orbit coupling, phonons and the ions' screening are left out. The result missed 45 measured optical gaps above 3 eV by 0.4 eV on average, against HSE06's 0.8. It was 0.3 eV too high in d⁰ and f⁰ oxides under 5 eV, probably partly because our basis is incomplete, and averaged 0.3 too low above 5 eV. The DFT code calculates the quasiparticle levels and solves the equation. Our own scripts extrapolate both in k-points and basis, subtract the binding from the gap, and use the Wannier–Mott formula for an exciton that is too wide.", "caveats": ["No parameter was fitted to measurement, but r²SCAN is G₀W₀'s usual start here because it came nearest to measured gaps in tests, which may have included this crystal."]}, "notes": ["Optical gap by G₀W₀ and the Bethe–Salpeter equation, in the DFT code, from r²SCAN's states on its structure from r²SCAN. Spin–orbit coupling, phonons and the ions' screening are left out."], "caution": "Some of these results are doubtful; see the notes after them.", "values": {"optical_gap_by_G₀W₀_and_the_Bethe–Salpeter_equation_in_eV": 5.06, "energy_of_the_lowest_direct_exciton_by_G₀W₀_and_the_Bethe–Salpeter_equation_in_eV": 5.06, "excess_of_the_least_direct_gap_over_the_band_gap_by_G₀W₀_before_the_exciton_in_eV": 0, "binding_energy_of_the_exciton_that_the_optical_gap_counts_in_eV": 1.5, "band_gap_by_G₀W₀_before_the_exciton_in_eV": 6.56, "is_found_to_have_a_dark_or_weak_lowest_exciton_with_no_bright_line_within_0.4_eV_(counted_as_no_if_its_brightness_isn't_calculated)": false}, "structure": {"origin_choice": 2, "cell": {"a": 5.241, "c": 11.345}, "sites": [["Ca", "4a", 0, 0.25, 0.125], ["W", "4b", 0, 0.25, 0.625], ["O", "16f", 0.1539, 0.0086, 0.7109]], "relaxed_in": "r²SCAN", "starting_structure": "a measured one from the Crystallography Open Database"}, "notes_on_the_results": {"notes": ["Band gap by G₀W₀: 6.56 eV, direct, at Γ. Other k-points, in another valley or along a flat band, lie so near an edge in energy that whether the gap is direct is too close to tell. Taken at face value, the valence band is 0.02 eV lower at a point near k = (0, 0, 0.5) than at Γ, and the conduction band is 0.05 eV higher at a point near k = (0, 0, 0.5) than at Γ. Here k is in the reciprocal axes of the conventional cell.", "On r²SCAN's bands, all moved by one shift, the equation binds the lowest singlet exciton by 1.60 eV below the least direct gap, with an electronic permittivity of 3.36 in the random-phase approximation, after numerical corrections to the 1.58 and 1.58 eV that meshes of 64 and 128 k-points give. On G₀W₀'s own levels, by a run on a coarse mesh, that becomes 1.50 eV.", "The lowest singlet is dark, with an oscillator strength under 0.0001 per nm³. It sets the optical gap all the same, since it can still absorb a little, by itself or with a phonon. Where the first bright line lies isn't settled.", "Optical gap: 5.06 eV, with a numerical error of about 0.09 eV.", "Spin–orbit coupling narrows r²SCAN's gap by 0.04 eV, which isn't included."], "on_the_method": {"uncertainty_of_the_calculation": {"optical gap": "0.09 eV"}}}, "run_times": {"this_calculation": ["G₀W₀@r²SCAN quasiparticle energies with their ground state, 4 runs (12 atoms): from 68 s (16 k-points, 402 bands, 100 eV screening cutoff) to 3.5 min (16 k-points, 443 bands, 105 eV screening cutoff) on 4 vCPUs (Intel Xeon), summing to 10 min.", "G₀W₀@r²SCAN quasiparticle energies with their ground state, 2 runs (12 atoms, 16 k-points): 8.5 min (812 bands, 165 eV screening cutoff) and 14 min (1,545 bands, 260 eV screening cutoff) on 16 vCPUs (Intel Xeon).", "r²SCAN single point with band energies, 3 runs (12 atoms): from 8 s (245 k-points, bands at 14 k-points) to 31 s (245 k-points, bands at 53 k-points) on 4 vCPUs (Intel Xeon), summing to 50 s.", "r²SCAN DFPT permittivity and Born charges with their ground state (12 atoms, 75 k-points): 32 s on 16 vCPUs (Intel Xeon).", "BSE@r²SCAN singlet and triplet excitons with their ground state and RPA screening, 5 runs (12 atoms): from 8 s (32 k-points, 17 valence and 10 conduction bands, 125 empty bands in the screening, 50 eV screening cutoff) to 1.8 min (32 k-points, 24 valence and 34 conduction bands, 408 empty bands in the screening, 110 eV screening cutoff) on 16 vCPUs, summing to 4.0 min.", "BSE@G₀W₀@r²SCAN singlet exciton with its quasiparticle energies and ground state (12 atoms, 4×4×4 k-mesh, 17 valence and 10 conduction bands, 354 empty bands in the screening, 100 eV screening cutoff): 3.2 min on 16 vCPUs (AMD EPYC).", "r²SCAN+SOC single point with band energies (12 atoms, 75 k-points, with a search for the band edges over many further k-points): 33 s on 16 vCPUs (Intel Xeon).", "Together these used 8.8 vCPU-hours."]}}